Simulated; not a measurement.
{"formula": "YFeRuSi2", "space_group": "I-4m2", "property": "Mössbauer parameters", "of": {"nucleus": "99Ru"}, "method": {"name": "r²SCAN", "program": "dft", "known_error": "In our tests its isomer shifts missed 11 measured ones by 0.06 mm/s on average, of a range of 1.9."}, "notes": ["The parameters are for atoms at rest. Velocities are for the γ ray of 89.4 keV. The coupling is eQVzz, for the excited level's tabulated quadrupole moment Q of +231 mb (Stone, IAEA, INDC(NDS)-0833, 2021).", "The hyperfine field rests on the calculated magnetic order, leaves out its orbital and dipolar parts, which can be as large, and isn't given as a value. In our tests on two oxides, with parallel spins, it was 0.9 and 2.9 times the measured one.", "The isomer shift is against Ru metal, from the density at the nucleus by a straight line that is fitted to the measured shifts of 11 sites. Four of those are complex ions, which we calculated in salts of our own choice. We haven't compared this nucleus's calculated couplings with measured ones.", "The gradients are those of the magnetic state, whose order, uneven filling of the orbitals or slight distortion can give a site a gradient or an asymmetry that the structure's symmetry forbids.", "The remaining notes are on the crystal's structure and ground state.", "r²SCAN puts the magnetic metals Cr, Fe and Co too low in energy beside many of their compounds, so one that has been made can seem unstable, most of all where that element is among its competing phases.", "r²SCAN can give a metal moments that are too large, or that the real one lacks, and can choose the wrong order."], "caution": "The crystal's structure or ground state is in some doubt; see the notes after the results.", "structure": {"cell": {"a": 3.959, "c": 10.183}, "sites": [["Y", "2a", 0, 0, 0], ["Fe", "2c", 0, 0.5, 0.25], ["Ru", "2d", 0, 0.5, 0.75], ["Si", "4e", 0, 0, 0.3792]], "relaxed_in": "r²SCAN", "starting_structure": "a calculated one from the Alexandria database"}, "values": {"sites": {"Ru": {"isomer_shift_mm_per_s": -0.25, "quadrupole_coupling_mm_per_s": 0.06, "Vzz_1e21_V_per_m2": 0.77, "asymmetry": 0.72, "Vzz_axis": "towards a neighbouring Si", "contact_hyperfine_field_T": null}}}, "ground_state": {"method": "r²SCAN", "program": "dft", "energy_above_hull_meV_per_atom": 27, "magnetic_order": "antiferromagnetic"}, "notes_on_the_results": {"notes": ["At Ru the calculation gives a contact hyperfine field of size 3.0 T.", "By Löwdin's projections, Ru's d orbitals hold 7.56 electrons, and dxy + dx²−y² − (dxz + dyz)/2 − dz² is +0.03, with z along the axis of Vzz. These counts move charge from anions to cations, so they compare only between sites with like neighbours, and to about 0.03 electron. A positive imbalance makes Vzz more positive, but uneven p orbitals, which aren't counted, often outweigh it.", "The remaining notes are on the crystal's structure and ground state.", "In its magnetic order, a distortion strains the crystal by up to 0.5% and shifts atoms by up to 0.02 Å, which is averaged out in the structure that is given."]}, "run_times": {"this_property": ["r²SCAN single point with electric field gradients, 2 runs (10 atoms, spin-polarised): 85 s (1,152 k-points) and 4.7 min (2,880 k-points) on 16 vCPUs (AMD EPYC).", "r²SCAN single point (10 atoms, 675 k-points, spin-polarised): 53 s on 16 vCPUs (AMD EPYC).", "Together these used 1.9 vCPU-hours."]}}